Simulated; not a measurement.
{"formula": "V6Ru5Pt", "space_group": "Immm", "property": "orbital make-up of the electronic states", "method": {"name": "r²SCAN, with Löwdin's projections of the states", "program": "our DFT code", "known_error": "In our tests on 61 crystals, our DFT code and VASP agreed within 0.05 eV on a centre and 1 point on a share nine times in ten, but another choice of orbitals often changes a share by 10 to 60% of itself, and typically moves a centre by 0.1 eV, or by 0.3 for an early metal's d and 0.7 for a metal's p."}, "notes": ["Our DFT code projects the states on free atoms' orbitals, made orthogonal by Löwdin's method, and our own script averages over energy, so counts and shares are approximate.", "A shell's centre is the mean energy of the middle 80% of its filled states, over all its element's atoms, and its marks are the means around their 10% and 90% points. Its count includes its share of the bonds, so a formally empty shell has one too.", "Energies are from the Fermi level, and states are counted down to −12 eV, or −17 for V 3d. A shell may have gaps between its marks, so its centre is a mean and needn't be a level. Weight in a distant band can pull a mark far out, and the centre too.", "Densities of states are of both spins, and are converged to about 5%, except beside narrow peaks and in dips. Those at the Fermi level are averaged over about 0.1 eV, so beside a steep edge they take in its tail.", "The rest of the states lies in shells that aren't named, such as most elements' outer s, or in no orbital, as between the atoms. Most metals' empty p shells aren't projected on, so their neighbours' counts and shares take in part of that weight.", "These states are calculated without spin–orbit coupling, which would split Pt 5d.", "The remaining notes are on the crystal's structure and ground state.", "r²SCAN can give a metal moments that are too large, or that the real one lacks, and can choose the wrong order."], "values": {"filled_shells": {"V 3d": {"electrons_per_atom": 3.8, "centre_eV": -2.59, "lower_mark_eV": -5.1, "upper_mark_eV": -0.3}, "Ru 4d": {"electrons_per_atom": 7.3, "centre_eV": -3.52, "lower_mark_eV": -5.2, "upper_mark_eV": -1.7}, "Pt 5d": {"electrons_per_atom": 8.9, "centre_eV": -4.79, "lower_mark_eV": -5.9, "upper_mark_eV": -2.2}}, "states_at_the_fermi_level_per_eV_per_atom": 0.98, "mean_states_per_eV_per_atom_in_ranges_from_the_fermi_level": {"−1.5 to 0 eV": 0.62, "−0.3 to 0 eV": 0.86, "0 to 0.3 eV": 1.18, "0 to 1.5 eV": 1.78}, "shares_at_the_fermi_level_percent": {"V 3d": 63, "Ru 4d": 29, "Pt 5d": 4, "the rest": 5}, "states_at_the_fermi_level_per_eV_per_atom_of_its_element": {"V 3d": 1.23, "Ru 4d": 0.67, "Pt 5d": 0.41}}, "structure": {"cell": {"a": 4.232, "b": 6.117, "c": 12.691}, "sites": [["V", "4g", 0, 0.2388, 0], ["V", "8l", 0, 0.2556, 0.3318], ["Ru", "2b", 0, 0.5, 0.5], ["Ru", "4i", 0, 0, 0.1705], ["Ru", "4j", 0.5, 0, 0.3358], ["Pt", "2c", 0.5, 0.5, 0]], "relaxed_in": "r²SCAN", "starting_structure": "a calculated one from the Alexandria database"}, "ground_state": {"method": "r²SCAN", "program": "our DFT code", "energy_above_hull_meV_per_atom": 84, "magnetic_order": "ferromagnetic"}, "notes_on_the_results": {"notes": ["Within 1.5 eV of the Fermi level the density of states, per eV and atom and averaged over about 0.1 eV, is highest (2.26) at +1.35 eV. Within 1.5 eV of the Fermi level it is lowest (0.34) at −1.10 eV."]}, "run_times": {"this_property": ["Our DFT code, r²SCAN single point with density of states (12 atoms, 9×9×9 k-mesh, 16×16×16 k-mesh for the density of states, spin-polarised): 5.5 min on 16 vCPUs (Intel Xeon)."]}}